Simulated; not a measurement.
{"series": "Pt(CH3)2(CO)2* → Pt(CH3)2(CO)* + CO*, on the clean faces of conductors", "what_changes": "the face", "about": "These values are gathered from the members' own records, and the series may have further members that aren't given here. A pair of members is compared in the methods that have both. The methods disagree on it if two put it in opposite orders, each by more than any stated margin, and it's otherwise too close to tell if one is within that margin. Signs are counted likewise. A percentage is null where the mean size is within the margin. Agreement between methods doesn't show that they're right.", "quantities": [{"quantity": "the reaction's energy, in eV", "methods_and_checks": ["Plane-wave PAW DFT. rev-vdW-DF2 made the structures and vibrations, from starts that learned potentials proposed, and r²SCAN+rVV10, optB88-vdW and RPBE are single points on those structures. optB88-vdW is close kin to rev-vdW-DF2, so their agreement shows little, and RPBE has no dispersion, so it binds large fragments too weakly. A star marks what is adsorbed. Each fragment is alone in its cell on a clean face, where a film that grows is crowded and rough. Energies are electronic, with no zero-point energy unless they say so. Against 9 binding energies of H, O and small molecules on Ru, Rh and Ir, derived from measurements, the mean absolute error was 0.33 eV (29% of the mean size) in rev-vdW-DF2, 0.49 (43%) in r²SCAN+rVV10, 0.33 (29%) in optB88-vdW and 0.29 (25%) in RPBE. In rev-vdW-DF2, all of them were too strong. RPBE's error is mostly that of NH₃ and two alkanes, which it binds too weakly or not at all. In rev-vdW-DF2, 7 differences between them of over 0.2 eV (0.61 on average) were 25% off, and 100% had the right sign. So rev-vdW-DF2 missed our pass mark (0.2 eV and 25%, with differences under 50% off and 85% right in sign). Trends between faces are barely tested. No measured case had a halogen, a precursor or a large ligand, or was on Mo or a compound. In all 26 whole reactions that were checked against tabulated enthalpies (of metal halides, carbonyls and RuO₄), all four methods put the way from the gaseous precursor to the film too far uphill, by a mean 1.6 to 1.9 eV a molecule (47% to 57% of the mean size). Their spread doesn't show this error, and how it's shared among the steps is unknown."], "members": [{"member": "Pt(111)", "rev-vdW-DF2": -0.3, "r²SCAN+rVV10": -0.38, "optB88-vdW": -0.23, "RPBE": -0.32}, {"member": "PtSi(011)", "rev-vdW-DF2": 0.02, "r²SCAN+rVV10": -0.12, "optB88-vdW": 0.14, "RPBE": -0.05}], "agreement": {"margin": 0.05, "all methods but RPBE": {"on_each_member's_sign": {"agree": 1, "disagree": 1}, "on_each_pair's_order": {"agree": 1, "disagree": 0}}, "all methods": {"on_each_member's_sign": {"agree": 1, "disagree": 1}, "on_each_pair's_order": {"agree": 1, "disagree": 0}}, "r²SCAN+rVV10 against rev-vdW-DF2": {"on_each_member's_sign": {"agree": 1, "disagree": 0, "too_close_to_tell": 1}, "on_each_pair's_order": {"agree": 1, "disagree": 0}, "mean_difference": -0.11, "mean_absolute_difference_as_percent_of_the_mean_size": 68.8, "mean_absolute_difference_in_changes_between_members_as_percent_of_their_mean_size": 18.7}, "optB88-vdW against rev-vdW-DF2": {"on_each_member's_sign": {"agree": 1, "disagree": 0, "too_close_to_tell": 1}, "on_each_pair's_order": {"agree": 1, "disagree": 0}, "mean_difference": 0.095, "mean_absolute_difference_as_percent_of_the_mean_size": 59.4, "mean_absolute_difference_in_changes_between_members_as_percent_of_their_mean_size": 15.6}, "RPBE against rev-vdW-DF2": {"on_each_member's_sign": {"agree": 1, "disagree": 0, "too_close_to_tell": 1}, "on_each_pair's_order": {"agree": 1, "disagree": 0}, "mean_difference": -0.045, "mean_absolute_difference_as_percent_of_the_mean_size": 28.1, "mean_absolute_difference_in_changes_between_members_as_percent_of_their_mean_size": 15.6}}}, {"quantity": "the barrier, as the rise from the reactants to the highest of them, the top and the products, in eV", "methods_and_checks": ["Plane-wave PAW DFT. rev-vdW-DF2 made the structures and vibrations, from starts that learned potentials proposed, and r²SCAN+rVV10, optB88-vdW and RPBE are single points on those structures. optB88-vdW is close kin to rev-vdW-DF2, so their agreement shows little, and RPBE has no dispersion, so it binds large fragments too weakly. A star marks what is adsorbed. Each fragment is alone in its cell on a clean face, where a film that grows is crowded and rough. Energies are electronic, with no zero-point energy unless they say so. Against 15 barriers of small molecules on Ru, Rh, Ir and NiAl, derived from measurements (three are those of functionals that match molecular beams, one of them RPBE), the mean absolute error was 0.41 eV (46% of the mean size) in rev-vdW-DF2, 0.50 (55%) in r²SCAN+rVV10, 0.35 (39%) in optB88-vdW and 0.16 (18%) in RPBE. On average rev-vdW-DF2 put the 7 from the gas 0.56 eV (77%) too low, the 5 splittings on the surface 0.29 eV (31%) too low and the 3 recombinations 0.28 eV (22%) too high. In rev-vdW-DF2, 29 differences between them of over 0.2 eV (0.87 on average) were 58% off, and 86% had the right sign. So rev-vdW-DF2 missed our pass mark (0.2 eV and 25%, with differences under 50% off and 85% right in sign). RPBE met it. Trends between faces are barely tested. No measured case had a halogen, a precursor or a large ligand, or was on Mo or a silicide. In all 26 whole reactions that were checked against tabulated enthalpies (of metal halides, carbonyls and RuO₄), all four methods put the way from the gaseous precursor to the film too far uphill, by a mean 1.6 to 1.9 eV a molecule (47% to 57% of the mean size). Their spread doesn't show this error, and how it's shared among the steps is unknown."], "members": [{"member": "Pt(111)", "rev-vdW-DF2": 0.1, "r²SCAN+rVV10": 0.07, "optB88-vdW": 0.11, "RPBE": 0.09}, {"member": "PtSi(011)", "note": "On PET-MAD the molecule broke as it landed in 23 of 112 tries, so it probably also has a faster way to split than this one.", "rev-vdW-DF2": 0.52, "r²SCAN+rVV10": 0.4, "optB88-vdW": 0.61, "RPBE": 0.62}], "agreement": {"margin": 0.05, "all methods but RPBE": {"on_each_member's_sign": {"agree": 2, "disagree": 0}, "on_each_pair's_order": {"agree": 1, "disagree": 0}}, "all methods": {"on_each_member's_sign": {"agree": 2, "disagree": 0}, "on_each_pair's_order": {"agree": 1, "disagree": 0}}, "r²SCAN+rVV10 against rev-vdW-DF2": {"on_each_member's_sign": {"agree": 2, "disagree": 0}, "on_each_pair's_order": {"agree": 1, "disagree": 0}, "mean_difference": -0.075, "mean_absolute_difference_as_percent_of_the_mean_size": 24.2, "mean_absolute_difference_in_changes_between_members_as_percent_of_their_mean_size": 21.4}, "optB88-vdW against rev-vdW-DF2": {"on_each_member's_sign": {"agree": 2, "disagree": 0}, "on_each_pair's_order": {"agree": 1, "disagree": 0}, "mean_difference": 0.05, "mean_absolute_difference_as_percent_of_the_mean_size": 16.1, "mean_absolute_difference_in_changes_between_members_as_percent_of_their_mean_size": 19.0}, "RPBE against rev-vdW-DF2": {"on_each_member's_sign": {"agree": 2, "disagree": 0}, "on_each_pair's_order": {"agree": 1, "disagree": 0}, "mean_difference": 0.045, "mean_absolute_difference_as_percent_of_the_mean_size": 17.7, "mean_absolute_difference_in_changes_between_members_as_percent_of_their_mean_size": 26.2}}}]}